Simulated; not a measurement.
{"series": "Ions by the loss of O from Ir(O)X, in the gas", "what_changes": "the ligand X", "about": "These values are gathered from the members' own records, and the series may have further members that aren't given here. A pair of members is compared in the methods that have both. The methods disagree on it if two put it in opposite orders, each by more than any stated margin, and it's otherwise too close to tell if one is within that margin. Signs are counted likewise. A percentage is null where the mean size is within the margin. Agreement between methods doesn't show that they're right.", "quantities": [{"quantity": "the threshold at 0 K of dissociative attachment, with the electron on what is lost, in eV", "methods_and_checks": ["A threshold is the least energy that an electron has to bring for the parts at rest, with no barrier or resonance calculated, and a negative one means that the step gives out energy. Single points in PySCF, in a triple-zeta basis with diffuse functions (quadruple zeta for CCSD(T)), on ωB97X-D3(BJ) structures, with a shared spin–orbit shift and, unless the value is vertical, zero-point energy. A member may never have been made. Each ion has the lowest form that any start reached. Other isomers weren't searched for, and may lie lower. Thresholds of attachment aren't checked against measurements."], "members": [{"member": "e⁻ + Ir(O)H → IrH + O⁻ (X = H)", "ωB97M-V": 3.01, "PBE0-D3(BJ)": 3.24, "r²SCAN-D4": 3.65, "B2GP-PLYP-D3(BJ)": 3.47, "CCSD(T)": 3.31}, {"member": "e⁻ + IrOF → IrF + O⁻ (X = F)", "note": "ωB97M-V is 0.70 eV from CCSD(T) for this value, so the main value is unsure. CCSD(T) is unsure, since its triples move it by 0.63 eV for this value. Its own record has more doubts.", "ωB97M-V": 4.03, "PBE0-D3(BJ)": 4.26, "r²SCAN-D4": 4.56, "B2GP-PLYP-D3(BJ)": 4.78, "CCSD(T)": 4.73}, {"member": "e⁻ + IrOCl → IrCl + O⁻ (X = Cl)", "note": "ωB97M-V is 0.64 eV from CCSD(T) for this value, so the main value is unsure. CCSD(T) is unsure, since its triples move it by 0.64 eV for this value. Its own record has more doubts.", "ωB97M-V": 3.46, "PBE0-D3(BJ)": 3.7, "r²SCAN-D4": 4.05, "B2GP-PLYP-D3(BJ)": 4.22, "CCSD(T)": 4.11}, {"member": "e⁻ + IrOBr → IrBr + O⁻ (X = Br)", "note": "ωB97M-V is 0.61 eV from CCSD(T) for this value, so the main value is unsure. CCSD(T) is unsure, since its triples move it by 0.63 eV for this value. Its own record has more doubts.", "ωB97M-V": 3.34, "PBE0-D3(BJ)": 3.6, "r²SCAN-D4": 3.98, "B2GP-PLYP-D3(BJ)": 4.1, "CCSD(T)": 3.95}, {"member": "e⁻ + IrOI → IrI + O⁻ (X = I)", "note": "The methods disagree on the spin of IrOI: the triplet is lower in PBE0-D3(BJ), by up to 0.02 eV. The relaxed IrOI is taken as the singlet in every method. ωB97M-V is 0.53 eV from CCSD(T) for this value, so the main value is unsure. Its own record has more doubts.", "ωB97M-V": 3.13, "PBE0-D3(BJ)": 3.41, "r²SCAN-D4": 3.79, "B2GP-PLYP-D3(BJ)": 3.7, "CCSD(T)": 3.66}, {"member": "e⁻ + IrO(OH) → Ir(OH) + O⁻ (X = OH, hydroxo)", "note": "ωB97M-V is 0.57 eV from CCSD(T) for this value, so the main value is unsure. The spin–orbit shift, which is only rough for a transition metal's ions, is 0.33 eV for this value.", "ωB97M-V": 4.09, "PBE0-D3(BJ)": 4.3, "r²SCAN-D4": 4.6, "B2GP-PLYP-D3(BJ)": 4.78, "CCSD(T)": 4.66}], "agreement": {"margin": 0.05, "all methods": {"on_each_member's_sign": {"agree": 6, "disagree": 0}, "on_each_pair's_order": {"agree": 14, "disagree": 1}}, "PBE0-D3(BJ) against ωB97M-V": {"on_each_member's_sign": {"agree": 6, "disagree": 0}, "on_each_pair's_order": {"agree": 14, "disagree": 0, "too_close_to_tell": 1}, "mean_difference": 0.242, "mean_absolute_difference_as_percent_of_the_mean_size": 6.9, "mean_absolute_difference_in_changes_between_members_as_percent_of_their_mean_size": 5.5}, "r²SCAN-D4 against ωB97M-V": {"on_each_member's_sign": {"agree": 6, "disagree": 0}, "on_each_pair's_order": {"agree": 14, "disagree": 0, "too_close_to_tell": 1}, "mean_difference": 0.595, "mean_absolute_difference_as_percent_of_the_mean_size": 17.0, "mean_absolute_difference_in_changes_between_members_as_percent_of_their_mean_size": 13.7}, "B2GP-PLYP-D3(BJ) against ωB97M-V": {"on_each_member's_sign": {"agree": 6, "disagree": 0}, "on_each_pair's_order": {"agree": 14, "disagree": 0, "too_close_to_tell": 1}, "mean_difference": 0.665, "mean_absolute_difference_as_percent_of_the_mean_size": 18.9, "mean_absolute_difference_in_changes_between_members_as_percent_of_their_mean_size": 25.9}, "CCSD(T) against ωB97M-V": {"on_each_member's_sign": {"agree": 6, "disagree": 0}, "on_each_pair's_order": {"agree": 14, "disagree": 1}, "mean_difference": 0.56, "mean_absolute_difference_as_percent_of_the_mean_size": 16.0, "mean_absolute_difference_in_changes_between_members_as_percent_of_their_mean_size": 29.2}}}, {"quantity": "the threshold at 0 K of dissociative ionisation, in eV", "methods_and_checks": ["A threshold is the least energy that an electron has to bring for the parts at rest, with no barrier or resonance calculated, and a negative one means that the step gives out energy. Single points in PySCF, in a triple-zeta basis with diffuse functions (quadruple zeta for CCSD(T)), on ωB97X-D3(BJ) structures, with a shared spin–orbit shift and, unless the value is vertical, zero-point energy. A member may never have been made. Each ion has the lowest form that any start reached. Other isomers weren't searched for, and may lie lower. The check that follows covers only the members that are marked as within it. On 16 measured thresholds of dissociative ionisation (of halomethanes, three hydrides and three carbonyls), ωB97M-V is off by a mean of 0.25 eV (2.1%), which passes the limit of 3% that was set beforehand, as do its trends."], "members": [{"member": "e⁻ + Ir(O)H → IrH⁺ + O + 2 e⁻ (X = H)", "note": "CCSD(T) is unsure, since its triples move it by 0.78 eV for this value.", "ωB97M-V": 13.3, "PBE0-D3(BJ)": 13.42, "r²SCAN-D4": 13.97, "B2GP-PLYP-D3(BJ)": 13.67, "CCSD(T)": 13.44}, {"member": "e⁻ + IrOF → IrF⁺ + O + 2 e⁻ (X = F)", "note": "ωB97M-V is 0.66 eV from CCSD(T) for this value, so the main value is unsure. CCSD(T) is unsure, since its triples move it by 0.92 eV for this value. Its own record has more doubts.", "ωB97M-V": 14.84, "PBE0-D3(BJ)": 14.97, "r²SCAN-D4": 15.54, "B2GP-PLYP-D3(BJ)": 15.59, "CCSD(T)": 15.5}, {"member": "e⁻ + IrOCl → IrCl⁺ + O + 2 e⁻ (X = Cl)", "note": "ωB97M-V is 0.57 eV from CCSD(T) for this value, so the main value is unsure. CCSD(T) is unsure, since its triples move it by 0.87 eV for this value. Its own record has more doubts.", "ωB97M-V": 13.95, "PBE0-D3(BJ)": 14.03, "r²SCAN-D4": 14.59, "B2GP-PLYP-D3(BJ)": 14.69, "CCSD(T)": 14.53}, {"member": "e⁻ + IrOBr → IrBr⁺ + O + 2 e⁻ (X = Br)", "note": "ωB97M-V is 0.45 eV from CCSD(T) for this value, so the main value is unsure. CCSD(T) is unsure, since its triples move it by 0.80 eV for this value. Its own record has more doubts.", "ωB97M-V": 13.71, "PBE0-D3(BJ)": 13.77, "r²SCAN-D4": 14.25, "B2GP-PLYP-D3(BJ)": 14.32, "CCSD(T)": 14.15}, {"member": "e⁻ + IrOI → IrI⁺ + O + 2 e⁻ (X = I)", "note": "The methods disagree on the spin of IrOI: the triplet is lower in PBE0-D3(BJ), by up to 0.02 eV. The relaxed IrOI is taken as the singlet in every method. CCSD(T) is unsure, since its triples move it by 0.74 eV for this value. Its own record has more doubts.", "ωB97M-V": 13.25, "PBE0-D3(BJ)": 13.28, "r²SCAN-D4": 13.74, "B2GP-PLYP-D3(BJ)": 13.59, "CCSD(T)": 13.53}, {"member": "e⁻ + IrO(OH) → Ir(OH)⁺ + O + 2 e⁻ (X = OH, hydroxo)", "note": "ωB97M-V is 0.56 eV from CCSD(T) for this value, so the main value is unsure. CCSD(T) is unsure, since its triples move it by 0.90 eV for this value.", "ωB97M-V": 14.26, "PBE0-D3(BJ)": 14.3, "r²SCAN-D4": 14.82, "B2GP-PLYP-D3(BJ)": 14.88, "CCSD(T)": 14.82}], "agreement": {"margin": 0.05, "all methods": {"on_each_member's_sign": {"agree": 6, "disagree": 0}, "on_each_pair's_order": {"agree": 14, "disagree": 1}}, "PBE0-D3(BJ) against ωB97M-V": {"on_each_member's_sign": {"agree": 6, "disagree": 0}, "on_each_pair's_order": {"agree": 14, "disagree": 0, "too_close_to_tell": 1}, "mean_difference": 0.0767, "mean_absolute_difference_as_percent_of_the_mean_size": 0.6, "mean_absolute_difference_in_changes_between_members_as_percent_of_their_mean_size": 6.9}, "r²SCAN-D4 against ωB97M-V": {"on_each_member's_sign": {"agree": 6, "disagree": 0}, "on_each_pair's_order": {"agree": 14, "disagree": 0, "too_close_to_tell": 1}, "mean_difference": 0.6, "mean_absolute_difference_as_percent_of_the_mean_size": 4.3, "mean_absolute_difference_in_changes_between_members_as_percent_of_their_mean_size": 13.7}, "B2GP-PLYP-D3(BJ) against ωB97M-V": {"on_each_member's_sign": {"agree": 6, "disagree": 0}, "on_each_pair's_order": {"agree": 14, "disagree": 0, "too_close_to_tell": 1}, "mean_difference": 0.572, "mean_absolute_difference_as_percent_of_the_mean_size": 4.1, "mean_absolute_difference_in_changes_between_members_as_percent_of_their_mean_size": 28.6}, "CCSD(T) against ωB97M-V": {"on_each_member's_sign": {"agree": 6, "disagree": 0}, "on_each_pair's_order": {"agree": 14, "disagree": 0, "too_close_to_tell": 1}, "mean_difference": 0.443, "mean_absolute_difference_as_percent_of_the_mean_size": 3.2, "mean_absolute_difference_in_changes_between_members_as_percent_of_their_mean_size": 32.7}}}, {"quantity": "the threshold at 0 K of dissociative attachment, with the electron on what remains, in eV", "methods_and_checks": ["A threshold is the least energy that an electron has to bring for the parts at rest, with no barrier or resonance calculated, and a negative one means that the step gives out energy. Single points in PySCF, in a triple-zeta basis with diffuse functions (quadruple zeta for CCSD(T)), on ωB97X-D3(BJ) structures, with a shared spin–orbit shift and, unless the value is vertical, zero-point energy. A member may never have been made. Each ion has the lowest form that any start reached. Other isomers weren't searched for, and may lie lower. Thresholds of attachment aren't checked against measurements."], "members": [{"member": "e⁻ + Ir(O)H → IrH⁻ + O (X = H)", "note": "In the reference determinant of B2GP-PLYP-D3(BJ), IrH⁻ is a mixture of spins (⟨S²⟩ is 1.06, against 0.75 for a pure doublet), which makes B2GP-PLYP-D3(BJ) less sure.", "ωB97M-V": 3.35, "PBE0-D3(BJ)": 3.42, "r²SCAN-D4": 3.84, "B2GP-PLYP-D3(BJ)": 3.67, "CCSD(T)": 3.29}, {"member": "e⁻ + IrOF → IrF⁻ + O (X = F)", "note": "CCSD(T) is unsure, since its triples move it by 0.78 eV for this value.", "ωB97M-V": 3.89, "PBE0-D3(BJ)": 3.9, "r²SCAN-D4": 4.26, "B2GP-PLYP-D3(BJ)": 4.41, "CCSD(T)": 4.22}, {"member": "e⁻ + IrOCl → IrCl⁻ + O (X = Cl)", "note": "CCSD(T) is unsure, since its triples move it by 0.79 eV for this value. In the reference determinant of CCSD(T), IrOCl is a mixture of spins (⟨S²⟩ is 0.26, against 0.00 for a pure singlet), which makes CCSD(T) less sure. Its own record has more doubts.", "ωB97M-V": 3.18, "PBE0-D3(BJ)": 3.23, "r²SCAN-D4": 3.6, "B2GP-PLYP-D3(BJ)": 3.72, "CCSD(T)": 3.51}, {"member": "e⁻ + IrOBr → IrBr⁻ + O (X = Br)", "note": "CCSD(T) is unsure, since its triples move it by 0.79 eV for this value. In the reference determinant of CCSD(T), IrOBr is a mixture of spins (⟨S²⟩ is 0.41, against 0.00 for a pure singlet), which makes CCSD(T) less sure. Its own record has more doubts.", "ωB97M-V": 2.98, "PBE0-D3(BJ)": 3.05, "r²SCAN-D4": 3.44, "B2GP-PLYP-D3(BJ)": 3.54, "CCSD(T)": 3.29}, {"member": "e⁻ + IrOI → IrI⁻ + O (X = I)", "note": "The methods disagree on the spin of IrOI: the triplet is lower in PBE0-D3(BJ), by up to 0.02 eV. The relaxed IrOI is taken as the singlet in every method. CCSD(T) is unsure, since its triples move it by 0.76 eV for this value. Its own record has more doubts.", "ωB97M-V": 2.73, "PBE0-D3(BJ)": 2.84, "r²SCAN-D4": 3.24, "B2GP-PLYP-D3(BJ)": 3.14, "CCSD(T)": 3.03}, {"member": "e⁻ + IrO(OH) → Ir(OH)⁻ + O (X = OH, hydroxo)", "note": "CCSD(T) is unsure, since its triples move it by 0.76 eV for this value. The doublet of Ir(OH)⁻ lies too close to its quartet to be sure of its spin.", "ωB97M-V": 4.4, "PBE0-D3(BJ)": 4.43, "r²SCAN-D4": 4.78, "B2GP-PLYP-D3(BJ)": 4.91, "CCSD(T)": 4.68}], "agreement": {"margin": 0.05, "all methods": {"on_each_member's_sign": {"agree": 6, "disagree": 0}, "on_each_pair's_order": {"agree": 13, "disagree": 1, "too_close_to_tell": 1}}, "PBE0-D3(BJ) against ωB97M-V": {"on_each_member's_sign": {"agree": 6, "disagree": 0}, "on_each_pair's_order": {"agree": 15, "disagree": 0}, "mean_difference": 0.0567, "mean_absolute_difference_as_percent_of_the_mean_size": 1.7, "mean_absolute_difference_in_changes_between_members_as_percent_of_their_mean_size": 5.7}, "r²SCAN-D4 against ωB97M-V": {"on_each_member's_sign": {"agree": 6, "disagree": 0}, "on_each_pair's_order": {"agree": 15, "disagree": 0}, "mean_difference": 0.438, "mean_absolute_difference_as_percent_of_the_mean_size": 12.8, "mean_absolute_difference_in_changes_between_members_as_percent_of_their_mean_size": 9.5}, "B2GP-PLYP-D3(BJ) against ωB97M-V": {"on_each_member's_sign": {"agree": 6, "disagree": 0}, "on_each_pair's_order": {"agree": 14, "disagree": 0, "too_close_to_tell": 1}, "mean_difference": 0.477, "mean_absolute_difference_as_percent_of_the_mean_size": 13.9, "mean_absolute_difference_in_changes_between_members_as_percent_of_their_mean_size": 14.2}, "CCSD(T) against ωB97M-V": {"on_each_member's_sign": {"agree": 6, "disagree": 0}, "on_each_pair's_order": {"agree": 13, "disagree": 1, "too_close_to_tell": 1}, "mean_difference": 0.248, "mean_absolute_difference_as_percent_of_the_mean_size": 7.8, "mean_absolute_difference_in_changes_between_members_as_percent_of_their_mean_size": 18.8}}}]}